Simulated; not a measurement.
{"fragment": "Al(CH3CH(CH2)CH3)2(hfac)", "formula": "AlC13H19O2F6", "abbreviations": {"CH3CH(CH2)CH3": "isobutyl, C4H9", "hfac": "hexafluoroacetylacetonate, C5HO2F6"}, "face": "η₂-CuAl(001)", "about": "Part of a network of reactions for the thermal atomic layer deposition of CuAl on itself. The slab was cut from the crystal at rev-vdW-DF2's lattice (a = 12.064, b = 4.085, c = 6.914 Å), and is 11.3 Å thick, with its lowest 70% of atoms held and Al and Cu outermost. That cell is monoclinic, with β = 124.9°. In rev-vdW-DF2 it had the lowest surface energy of 43 endings of 6 low-index faces that aren't polar, each in its smallest cell, at chemical potentials midway between those of the film's equilibria with its two neighbouring solids. In rev-vdW-DF2's tests of this slab with Cl, CO and an adatom, a finer k-mesh than the energies' moved an energy of adsorption by up to 0.02 eV (1.6%), a wider cell (where the site was the same) by 0.01 eV (1.1%), and more held layers by 0.05 eV (3.6%), where the percentages are of those energies' mean size. The film is taken to be this form of the crystal, though it may grow in another, or be amorphous.", "method": "Plane-wave PAW DFT. rev-vdW-DF2 made the structures and vibrations, from starts that learned potentials proposed, and r²SCAN+rVV10, optB88-vdW and RPBE are single points on those structures. optB88-vdW is close kin to rev-vdW-DF2, so their agreement shows little, and RPBE has no dispersion, so it binds large fragments too weakly. A star marks what is adsorbed. Each fragment is alone in its cell on a clean face, where a film that grows is crowded and rough. Energies are electronic, with no zero-point energy unless they say so. The slab is Al72Cu66, with its lowest 96 atoms held, in a cell of 1.48 nm² by 32.5 Å, with a dipole correction. Its k-mesh is 2×2 shifted for structures and 3×3 shifted for energies, which are extrapolated from a Gaussian smearing of 0.2 eV. Each energy had a search for lower electronic states. rev-vdW-DF2's also tested for a magnet, and the other methods have spin only where it found one. Free molecules and solids were relaxed in rev-vdW-DF2 too, in cells and meshes of their own, and each method has one cutoff for them and the slab. Atoms count as bonded within 1.22 times the sum of their covalent radii plus 0.1 Å, and hollows of different stacking aren't told apart. Wavenumbers are with the slab held still, so by the reduced mass the stretch of a bond to one of its atoms is too low, by up to about half where that atom is much the lighter.", "search": "The learned potential PET-MAD relaxed 112 starts, which were made by docking it at random sites. It then tried 96 changes to the lowest. Another learned potential relaxed 144 more starts. DFT relaxed 4 of the proposed structures.", "known_errors": ["Against 9 binding energies of H, O and small molecules on Ru, Rh and Ir, derived from measurements, the mean absolute error was 0.33 eV (29% of the mean size) in rev-vdW-DF2, 0.49 (43%) in r²SCAN+rVV10, 0.33 (29%) in optB88-vdW and 0.29 (25%) in RPBE. In rev-vdW-DF2, all of them were too strong. RPBE's error is mostly that of NH₃ and two alkanes, which it binds too weakly or not at all. In rev-vdW-DF2, 7 differences between them of over 0.2 eV (0.61 on average) were 25% off, and 100% had the right sign. So rev-vdW-DF2 missed our pass mark (0.2 eV and 25%, with differences under 50% off and 85% right in sign). Trends between faces are barely tested. No measured case had a halogen, a precursor or a large ligand, or was on Mo or a compound.", "In all 26 whole reactions that were checked against tabulated enthalpies (of metal halides, carbonyls and RuO₄), all four methods put the way from the gaseous precursor to the film too far uphill, by a mean 1.6 to 1.9 eV a molecule (47% to 57% of the mean size). Their spread doesn't show this error, and how it's shared among the steps is unknown.", "A random 75 early fragments were searched again, about three times as hard and from another seed. In rev-vdW-DF2 that found a state over 0.1 eV lower (3% of a mean formation energy) in 6 of them, by at most 0.8 eV. The larger ones among them had had about 50 to 65 starts on PET-MAD, where later ones have 112."], "first_starts_that_became_something_else_on_PET-MAD": {"Al(CF2C(O)CHC(CF3)O)(CH3CH(CH2)CH3)2* + F*": 22, "Al(CH3CH(CH2)CH3)(hfac)* + CH3CH(CH2)CH3*": 10, "Al(CF2C(O)CHC(CF2)O)(CH3CH(CH2)CH3)2* + 2 F*": 4, "Al(CF3C(O)CHC(CF)O)(CH3CH(CH2)CH3)2* + 2 F*": 2, "others": 4}, "adsorption_energy_eV": {"reaction": "Al(CH3CH(CH2)CH3)2(hfac)(g) → Al(CH3CH(CH2)CH3)2(hfac)*", "rev-vdW-DF2": -3.02, "r²SCAN+rVV10": -3.28, "optB88-vdW": -3.38, "RPBE": -0.56, "range": "2.82 eV, 110% of their mean size (0.36 eV without RPBE)", "signs": "agree"}, "formation_energy_eV": {"reaction": "Al(solid) + 13 CH4(g) + 2 H2O(g) + 6 HF(g) → Al(CH3CH(CH2)CH3)2(hfac)* + 21.5 H2(g)", "rev-vdW-DF2": 10.02, "r²SCAN+rVV10": 11.09, "optB88-vdW": 9.11, "RPBE": 15.67, "range": "6.56 eV, 57% of their mean size (1.98 eV without RPBE)", "signs": "agree"}, "desorption": {"about": "Whole, by detailed balance with an ideal gas, assuming that every collision sticks with no barrier, on 15 sites a nm². It may react sooner. The adsorbate's atoms vibrate harmonically on a rigid slab, with imaginary modes and those under 50 cm⁻¹ raised to that, which understates the entropy of what is loosely bound.", "°C": [200, 300, 400], "rev-vdW-DF2_zero_point_change_on_adsorbing_eV": -0.04, "free_energy_of_adsorption_at_10_Pa_eV": {"rev-vdW-DF2": [-1.42, -1.08, -0.75], "r²SCAN+rVV10": [-1.67, -1.34, -1.0], "optB88-vdW": [-1.78, -1.44, -1.11]}, "log10_rate_constant_per_s": {"rev-vdW-DF2": [-11.5, -5.9, -2.1], "r²SCAN+rVV10": [-14.2, -8.2, -4.0], "optB88-vdW": [-15.3, -9.1, -4.7], "range": [3.8, 3.2, 2.6]}, "unbound_at_this_structure_or_too_weakly_bound_for_a_rate_in": ["RPBE"]}, "in_rev-vdW-DF2": {"bonded": "O to 1 Al (×2); C to 1 Al", "bonds_to_the_slab_Å": {"O28–Al(s)": [1.91], "C29–Al(s)": [2.2], "O33–Al(s)": [1.96]}, "own_bonds_Å": {"Al1–C2": 2.01, "C2–C5": 1.55, "C5–C7": 1.53, "C5–C11": 1.53, "Al1–C15": 1.97, "C15–C18": 1.55, "C18–C20": 1.53, "C18–C24": 1.53, "Al1–O28": 1.93, "O28–C29": 1.47, "C29–C30": 1.47, "C30–C32": 1.35, "Al1–O33": 1.9, "C32–O33": 1.4, "C32–C34": 1.51, "C34–F35": 1.37, "C34–F36": 1.36, "C34–F37": 1.35, "C29–C38": 1.52, "C38–F39": 1.36, "C38–F40": 1.36, "C38–F41": 1.37}, "bader_charge_e": -1.87, "bader_charges_e": {"Al1": 2.35, "C2": -0.66, "C5": 0.08, "C7": 0.02, "C11": 0.02, "C15": -0.68, "C18": 0.09, "C20": 0.02, "C24": 0.03, "O28": -1.4, "C29": 0.02, "C30": -0.04, "C32": 0.44, "O33": -1.41, "C34": 1.72, "F35": -0.65, "F36": -0.62, "F37": -0.63, "C38": 1.69, "F39": -0.63, "F40": -0.66, "F41": -0.65}, "work_function_eV": {"clean": 4.1, "with_it": 4.32}, "largest_move_of_a_slab_atom_Å": 0.43, "wavenumbers_cm-1": "33 37 39 44 50 53 55 58 72 83 87 95 104 113 117 137 149 159 185 199 202 232 237 238 245 272 276 280 287 320 332 347 355 360 385 402 404 418 440 447 464 489 511 534 563 577 606 610 618 662 670 684 722 731 753 800 802 820 854 895 898 915 918 925 933 939 955 993 999 1002 1028 1049 1053 1058 1091 1110 1141 1146 1149 1167 1169 1175 1190 1257 1289 1291 1299 1308 1316 1346 1347 1365 1367 1381 1396 1423 1431 1434 1440 1440 1450 1451 1454 1592 2712 2899 2907 2908 2916 2922 2924 2928 2932 2966 2973 2979 2980 2986 2991 2994 3003 3004 3092", "poses_and_their_eV_above_it_on_the_structures_mesh": [["O to 1 Al (×2); C to 1 Al", 0.0], ["O to 1 Al (×2); C to 1 Al", 0.03], ["O to 1 Al (×2); C to 1 Cu", 0.07]], "structure_Å": "Al1 0.00 0.00 2.94; C2 -1.33 1.45 2.55; H3 -2.33 1.04 2.29; H4 -0.93 2.00 1.67; C5 -1.47 2.47 3.71; H6 -1.70 1.91 4.63; C7 -2.62 3.45 3.46; H8 -2.74 4.15 4.31; H9 -2.44 4.05 2.56; H10 -3.58 2.92 3.32; C11 -0.16 3.23 3.93; H12 0.68 2.56 4.19; H13 0.14 3.77 3.01; H14 -0.26 3.97 4.73; C15 0.06 -0.51 4.84; H16 1.04 -0.94 5.12; H17 -0.03 0.41 5.45; C18 -1.05 -1.50 5.27; H19 -0.99 -2.40 4.63; C20 -2.46 -0.91 5.09; H21 -3.23 -1.63 5.40; H22 -2.58 0.00 5.69; H23 -2.66 -0.64 4.04; C24 -0.86 -1.95 6.72; H25 0.13 -2.43 6.86; H26 -0.92 -1.09 7.40; H27 -1.63 -2.68 7.02; O28 0.31 -1.60 1.90; C29 1.62 -2.22 2.09; C30 2.64 -1.32 2.64; H31 3.50 -1.80 3.11; C32 2.64 0.04 2.57; O33 1.54 0.77 2.14; C34 3.66 0.85 3.33; F35 4.05 1.98 2.66; F36 3.16 1.28 4.52; F37 4.78 0.14 3.59; C38 1.51 -3.48 2.93; F39 1.25 -3.28 4.25; F40 0.54 -4.32 2.48; F41 2.69 -4.17 2.89; Al(s) -0.53 -1.75 0.19; Al(s) 2.69 -2.66 0.21; Al(s) 1.61 1.17 0.22"}, "run_times": ["a search for a fragment's poses with the learned potential PET-MAD (179 atoms): 2,893 s on 16 vCPUs (AMD EPYC).", "relaxations with a learned potential, and not DFT (179 atoms): 66 s on one shared H100.", "rev-vdW-DF2 relaxation of a slab, 5 runs (138 to 179 atoms): 83 to 703 s each on 16 vCPUs (AMD EPYC).", "rev-vdW-DF2 single point on a slab, with a search for lower electronic states, 2 runs (138 atoms): 90 to 784 s each on 16 vCPUs (AMD EPYC).", "r²SCAN+rVV10 single point on a slab, with a search for lower electronic states, 2 runs (138 to 179 atoms): 339 to 1,340 s each on 16 vCPUs (AMD EPYC, Intel Xeon).", "optB88-vdW single point on a slab, with a search for lower electronic states, 2 runs (138 to 179 atoms): 152 to 283 s each on 16 vCPUs (AMD EPYC, Intel Xeon).", "RPBE single point on a slab, with a search for lower electronic states, 2 runs (138 to 179 atoms): 117 to 129 s each on 16 vCPUs (AMD EPYC).", "a run of the DFT code that needed more memory, 2 runs (179 atoms): 292 to 428 s each on 16 vCPUs (AMD EPYC).", "rev-vdW-DF2 single point on a slab, with a search for lower electronic states, 2 runs (179 atoms): 730 to 843 s each on 32 vCPUs (Intel Xeon).", "rev-vdW-DF2 force constants of an adsorbate by finite differences in the DFT code, 7 runs (179 atoms): 1,592 to 4,774 s each on 16 vCPUs (AMD EPYC, Intel Xeon)."]}